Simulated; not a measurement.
{"formula": "CaAlSiN3", "space_group": "Cc", "property": "the gap and the moments in a hybrid functional", "method": {"name": "a hybrid functional, starting from the crystal as relaxed in r²SCAN", "program": "dft", "settings": {"hybrid": "r2SCAN0"}, "run_in": "r²SCAN0", "as_run": ["The DFT code calculated the crystal as relaxed in r²SCAN, with no atom moved, in r²SCAN0, which has 25% exact exchange at every range, with the rest of exchange and correlation from r²SCAN."], "in_general": "Bands and any moments are made self-consistent in the hybrid from the ground state's magnetic order, with atoms held and without spin–orbit coupling. The less a crystal screens, the more exact exchange it needs. In our tests against 125 nonmagnetic solids' measured gaps, HSE06 was mostly nearer where PBE0 gave under 5 eV, which averaged 0.5 too wide. PBE0 was nearer above. Beyond 6.5 eV both fell short. The DFT code gives the levels and the moments, and our own scripts find the band edges among them.", "caveats": ["Al and Si are usually mixed on one site. Here they are ordered, in Cc."]}, "notes": ["The DFT code calculated the crystal as relaxed in r²SCAN, with no atom moved, in r²SCAN0, which has 25% exact exchange at every range, with the rest of exchange and correlation from r²SCAN."], "values": {"band_gap_by_r²SCAN0_in_eV": 5.77}, "structure": {"cell": {"a": 9.85, "b": 5.648, "c": 5.041, "beta": 90.12}, "sites": [["Ca", "4a", 0, 0.1874, 0], ["Al", "4a", 0.1765, 0.3407, 0.4675], ["Si", "4a", 0.3278, 0.1569, 0.9725], ["N", "4a", -0.0051, 0.2535, 0.5072], ["N", "4a", 0.2164, 0.3604, 0.1046], ["N", "4a", 0.2921, 0.1157, 0.6307]], "relaxed_in": "r²SCAN", "starting_structure": "a guess, made by putting its elements into the structure of NaSi2N3 from the Materials Project"}, "notes_on_the_results": {"notes": ["Band gap (r²SCAN0): 5.77 eV, indirect, from a point near k = (0, 0, 0.17) to Γ. At their nearest, the two edges' k-points lie 0.21 Å⁻¹ apart. The least direct gap is 5.80 eV, at Γ. r²SCAN's own gap is 3.82 eV, and its least direct gap is 3.84 eV. Here k is in the reciprocal axes of the conventional cell."]}, "run_times": {"this_calculation": ["r²SCAN0 single point with band energies (12 atoms, 36 k-points, bands at 3 k-points): 25 s on 16 vCPUs (Intel Xeon)."]}}